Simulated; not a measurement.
{"material": "monolayer MoS₂ on Ni(111)", "family": "contacts to monolayer semiconductors", "design": {"channel": "MoS2", "contact": "Ni", "face": null}, "system": "monolayer MoS₂ on Ni(111)", "channel": "MoS₂", "contact": "Ni", "contact_structure": "fcc", "contact_face": "(111)", "method": "One unstrained sheet on a slab of the contact, relaxed in r²SCAN+rVV10 by our DFT code, with 0.1 eV of Gaussian smearing, from a structure that the learned potential PET-MAD had chosen and relaxed. The free sheet's HSE06 band edges, with spin–orbit shifts from r²SCAN in VASP, are placed by the electrostatic potential at the sheet's innermost atoms. The values are the cells' weighted mean.", "check_against_measurements": {"summary": "Against published spectra of 18 monolayers on clean conductors (such as those of Bruix et al.), hole barriers were 0.20 eV off (root mean square, and 0.64 at worst), and the change from one channel to another 0.13 eV off, while three monolayer transistors' electron barriers (Xing et al. and Liu et al.) were 0.16 to 0.63 eV under the calculated ones. The change from one contact to another is much less sure: in those spectra it was 0.23 eV off, no better than predicting no change (0.20), and in devices, mostly of thicker flakes that were calculated as one sheet, it was 0.34 eV off against 0.42, a gain that rests on one laboratory's series, with only 5 of 14 large calculated changes measured at half their size or more. One more measured contact gave no result, as its relaxation didn't settle. A later comparison, with one spectrum each of MoSSe, WSSe, PtTe₂, phosphorene, arsenene and PbI₂ (such as that of Sakano et al.), was worse: their hole barriers were 0.38 eV off (0.73 for phosphorene), and a change of channel 0.41 eV, against 0.73 for predicting none. Beyond those, only the dichalcogenides of Mo and W, PtSe₂, InSe and GaSe were compared. The other properties, the metallic compounds and most of the other contacts weren't.", "properties": {"electron barrier": {"bar": "missed, with an error of 0.23 eV in a change of contact in spectra, against 0.20 for predicting no change, though it met the bar in devices and, over all the spectra, for a change of channel", "least_change_taken_as_resolved": "0.45 eV"}, "hole barrier": {"bar": "missed, with an error of 0.23 eV in a change of contact in spectra, against 0.20 for predicting no change, though it met the bar in devices and, over all the spectra, for a change of channel", "least_change_taken_as_resolved": "0.45 eV"}}, "failed": {"a barrier's change between two contacts, against spectra": "an error in a change of 0.23 eV, against a bar of 0.40 and 0.20 for predicting no change, though it beat that against devices"}}, "limits": "This is an ideal, clean and static contact to an undoped sheet, unlike a metal that is evaporated straight onto one. The free sheet's edges are moved rigidly, which leaves out the contact's screening of the gap and the mixing of their states. Barriers read from transistors can be far lower. Only pure Fe, Co and Ni have spin, and no charge density wave is looked for. The sheet can shift one thin slab's work function by up to about 0.3 eV.", "caution": "Some of these results are doubtful; see the notes after them.", "definitions": "The electron barrier is the sheet's conduction edge less the Fermi level, and the hole barrier the Fermi level less its valence edge. The spacing is between the two facing planes of atoms. The work of separation parts the two without letting either relax.", "free_sheet": {"structure": "2H", "lattice_A": [3.172, 3.172], "ionisation_energy_eV": 6.305, "electron_affinity_eV": 4.228}, "values": {"electron_barrier_eV": 0.784, "hole_barrier_eV": 1.293, "work_function_of_slab_underside_eV": 5.031, "vacuum_level_change_on_adding_sheet_eV": -0.082, "rigid_work_of_separation_J_per_m2": 1.43, "spacing_between_outer_planes_A": 2.078}, "cells": [{"contact_thickness": "5 planes", "contact_strains": [-0.0114, -0.0114], "area_A2": 61.01, "weight": 0.5, "values": {"electron_barrier_eV": 0.775, "hole_barrier_eV": 1.303, "work_function_of_slab_underside_eV": 5.03, "vacuum_level_change_on_adding_sheet_eV": -0.087, "rigid_work_of_separation_J_per_m2": 1.408, "spacing_between_outer_planes_A": 2.088}, "largest_force_eV_per_A": 0.007, "structure_from_learned_potential": {"cell_A": [[-1.586, 8.242, 0.0], [-6.345, -5.495, 0.0], [0.0, 0.0, 27.209]], "symbols": ["Mo", "S", "S", "Mo", "S", "S", "Mo", "S", "S", "Mo", "S", "S", "Mo", "S", "S", "Mo", "S", "S", "Mo", "S", "S", "Ni", "Ni", "Ni", "Ni", "Ni", "Ni", "Ni", "Ni", "Ni", "Ni", "Ni", "Ni", "Ni", "Ni", "Ni", "Ni", "Ni", "Ni", "Ni", "Ni", "Ni", "Ni", "Ni", "Ni", "Ni", "Ni", "Ni", "Ni", "Ni", "Ni", "Ni", "Ni", "Ni", "Ni", "Ni", "Ni", "Ni", "Ni", "Ni", "Ni", "Ni", "Ni", "Ni", "Ni", "Ni", "Ni", "Ni", "Ni", "Ni", "Ni", "Ni", "Ni", "Ni", "Ni", "Ni", "Ni", "Ni", "Ni", "Ni", "Ni"], "positions_A": [[-5.044, -2.312, 18.662], [-5.053, -0.47, 20.208], [-5.017, -0.496, 17.105], [-6.624, 0.449, 18.616], [-6.625, 2.275, 20.167], [-6.623, 2.274, 16.947], [-3.458, 0.45, 18.665], [-3.457, 2.3, 20.183], [-3.464, 2.276, 17.015], [-5.046, 3.186, 18.616], [-5.036, 5.008, 20.207], [-5.026, 5.052, 17.104], [-0.274, 0.439, 18.616], [-0.3, 2.259, 20.182], [-0.277, 2.263, 17.009], [-1.866, 3.19, 18.615], [-1.844, 5.012, 20.183], [-1.857, 5.03, 17.01], [-3.443, 5.938, 18.663], [-3.441, 7.779, 20.209], [-3.483, 7.766, 17.107], [0.014, -0.031, 14.997], [-0.806, 4.148, 14.998], [-1.556, 1.827, 15.0], [-2.345, -0.478, 15.02], [-3.208, -2.768, 15.021], [-2.377, 5.909, 15.013], [-3.189, 3.639, 14.998], [-3.93, 1.397, 15.015], [-4.761, -0.878, 15.02], [-5.591, -3.187, 15.016], [-5.583, 3.211, 14.998], [-6.324, 0.943, 15.002], [-6.609, 2.289, 12.998], [-5.816, -1.832, 12.998], [-0.264, 1.374, 12.998], [-1.057, -0.916, 12.998], [-3.437, 5.037, 12.998], [-1.057, 5.495, 12.998], [-1.85, 3.205, 12.998], [-2.644, 0.916, 12.998], [-3.437, -1.374, 12.998], [-4.23, -3.663, 12.998], [-4.23, 2.747, 12.998], [-5.023, 0.458, 12.998], [-5.287, 1.832, 10.988], [-4.494, -2.289, 10.988], [-6.873, 3.663, 10.988], [-1.322, 6.868, 10.988], [-2.115, 4.579, 10.988], [-6.08, -0.458, 10.988], [-0.529, 2.747, 10.988], [-1.322, 0.458, 10.988], [-2.115, -1.832, 10.988], [-4.494, 4.121, 10.988], [-2.908, 2.289, 10.988], [-3.701, 0.0, 10.988], [-3.965, 1.374, 8.987], [-4.758, 5.495, 8.987], [-5.552, 3.205, 8.987], [-6.345, 0.916, 8.987], [-0.793, 4.121, 8.987], [-4.758, -0.916, 8.987], [-5.552, -3.205, 8.987], [0.0, 0.0, 8.987], [-2.379, 5.952, 8.987], [-3.172, 3.663, 8.987], [-1.586, 1.832, 8.987], [-2.379, -0.458, 8.987], [-2.644, 0.916, 7.0], [-3.437, 5.037, 7.0], [-4.23, 2.747, 7.0], [-5.023, 0.458, 7.0], [-5.816, -1.832, 7.0], [-3.437, -1.374, 7.0], [-4.23, -3.663, 7.0], [-6.609, 2.289, 7.0], [-1.057, 5.495, 7.0], [-1.85, 3.205, 7.0], [-0.264, 1.374, 7.0], [-1.057, -0.916, 7.0]]}, "structure_after_dft": {"cell_A": [[-1.586, 8.242, 0.0], [-6.345, -5.495, 0.0], [0.0, 0.0, 27.209]], "symbols": ["Mo", "S", "S", "Mo", "S", "S", "Mo", "S", "S", "Mo", "S", "S", "Mo", "S", "S", "Mo", "S", "S", "Mo", "S", "S", "Ni", "Ni", "Ni", "Ni", "Ni", "Ni", "Ni", "Ni", "Ni", "Ni", "Ni", "Ni", "Ni", "Ni", "Ni", "Ni", "Ni", "Ni", "Ni", "Ni", "Ni", "Ni", "Ni", "Ni", "Ni", "Ni", "Ni", "Ni", "Ni", "Ni", "Ni", "Ni", "Ni", "Ni", "Ni", "Ni", "Ni", "Ni", "Ni", "Ni", "Ni", "Ni", "Ni", "Ni", "Ni", "Ni", "Ni", "Ni", "Ni", "Ni", "Ni", "Ni", "Ni", "Ni", "Ni", "Ni", "Ni", "Ni", "Ni", "Ni"], "positions_A": [[-5.04, -2.315, 18.724], [-5.054, -0.471, 20.265], [-5.01, -0.516, 17.159], [-6.622, 0.437, 18.67], [-6.623, 2.274, 20.206], [-6.624, 2.272, 17.02], [-3.459, 0.45, 18.728], [-3.448, 2.306, 20.228], [-3.475, 2.261, 17.055], [-5.035, 3.194, 18.668], [-5.032, 5.006, 20.263], [-5.012, 5.067, 17.156], [-0.284, 0.444, 18.669], [-0.308, 2.263, 20.227], [-0.261, 2.259, 17.047], [-1.865, 3.19, 18.651], [-1.841, 5.002, 20.228], [-1.862, 5.048, 17.049], [-3.44, 5.941, 18.726], [-3.439, 7.782, 20.266], [-3.502, 7.769, 17.16], [0.016, -0.031, 14.983], [-0.804, 4.143, 14.98], [-1.561, 1.829, 14.985], [-2.343, -0.48, 15.038], [-3.211, -2.77, 15.038], [-2.37, 5.907, 15.014], [-3.186, 3.645, 14.978], [-3.931, 1.406, 15.015], [-4.761, -0.873, 15.038], [-5.596, -3.192, 15.014], [-5.584, 3.208, 14.98], [-6.326, 0.946, 14.985], [-6.609, 2.289, 12.992], [-5.816, -1.832, 12.992], [-0.264, 1.374, 12.992], [-1.057, -0.916, 12.992], [-3.437, 5.037, 12.992], [-1.057, 5.495, 12.992], [-1.85, 3.205, 12.992], [-2.644, 0.916, 12.992], [-3.437, -1.374, 12.992], [-4.23, -3.663, 12.992], [-4.23, 2.747, 12.992], [-5.023, 0.458, 12.992], [-5.287, 1.832, 10.978], [-4.494, -2.289, 10.978], [-6.873, 3.663, 10.978], [-1.322, 6.868, 10.978], [-2.115, 4.579, 10.978], [-6.08, -0.458, 10.978], [-0.529, 2.747, 10.978], [-1.322, 0.458, 10.978], [-2.115, -1.832, 10.978], [-4.494, 4.121, 10.978], [-2.908, 2.289, 10.978], [-3.701, 0.0, 10.978], [-3.965, 1.374, 8.966], [-4.758, 5.495, 8.966], [-5.552, 3.205, 8.966], [-6.345, 0.916, 8.966], [-0.793, 4.121, 8.966], [-4.758, -0.916, 8.966], [-5.552, -3.205, 8.966], [0.0, 0.0, 8.966], [-2.379, 5.952, 8.966], [-3.172, 3.663, 8.966], [-1.586, 1.832, 8.966], [-2.379, -0.458, 8.966], [-2.644, 0.916, 6.971], [-3.437, 5.037, 6.971], [-4.23, 2.747, 6.971], [-5.023, 0.458, 6.971], [-5.816, -1.832, 6.971], [-3.437, -1.374, 6.971], [-4.23, -3.663, 6.971], [-6.609, 2.289, 6.971], [-1.057, 5.495, 6.971], [-1.85, 3.205, 6.971], [-0.264, 1.374, 6.971], [-1.057, -0.916, 6.971]]}}, {"contact_thickness": "6 planes", "contact_strains": [-0.0114, -0.0114], "area_A2": 61.01, "weight": 0.5, "values": {"electron_barrier_eV": 0.794, "hole_barrier_eV": 1.284, "work_function_of_slab_underside_eV": 5.032, "vacuum_level_change_on_adding_sheet_eV": -0.076, "rigid_work_of_separation_J_per_m2": 1.452, "spacing_between_outer_planes_A": 2.068}, "largest_force_eV_per_A": 0.004, "structure_from_learned_potential": {"cell_A": [[-1.586, 8.242, 0.0], [-6.345, -5.495, 0.0], [0.0, 0.0, 29.218]], "symbols": ["Mo", "S", "S", "Mo", "S", "S", "Mo", "S", "S", "Mo", "S", "S", "Mo", "S", "S", "Mo", "S", "S", "Mo", "S", "S", "Ni", "Ni", "Ni", "Ni", "Ni", "Ni", "Ni", "Ni", "Ni", "Ni", "Ni", "Ni", "Ni", "Ni", "Ni", "Ni", "Ni", "Ni", "Ni", "Ni", "Ni", "Ni", "Ni", "Ni", "Ni", "Ni", "Ni", "Ni", "Ni", "Ni", "Ni", "Ni", "Ni", "Ni", "Ni", "Ni", "Ni", "Ni", "Ni", "Ni", "Ni", "Ni", "Ni", "Ni", "Ni", "Ni", "Ni", "Ni", "Ni", "Ni", "Ni", "Ni", "Ni", "Ni", "Ni", "Ni", "Ni", "Ni", "Ni", "Ni", "Ni", "Ni", "Ni", "Ni", "Ni", "Ni", "Ni", "Ni", "Ni", "Ni", "Ni", "Ni"], "positions_A": [[-8.196, -2.29, 20.624], [-8.173, -0.467, 22.192], [-8.187, -0.449, 19.021], [-9.773, 0.459, 20.673], [-9.771, 2.3, 22.218], [-9.813, 2.286, 19.115], [-6.609, 0.465, 20.626], [-6.61, 2.29, 22.176], [-6.609, 2.29, 18.956], [-8.19, 3.201, 20.625], [-8.216, 5.022, 22.192], [-8.191, 5.027, 19.02], [-3.443, 0.466, 20.673], [-3.441, 2.314, 22.192], [-3.449, 2.292, 19.021], [-5.031, 3.202, 20.626], [-5.02, 5.023, 22.217], [-5.011, 5.067, 19.116], [-6.615, 5.945, 20.673], [-6.624, 7.788, 22.218], [-6.589, 7.76, 19.115], [0.014, -0.03, 17.006], [-0.806, 4.148, 17.01], [-1.556, 1.828, 17.007], [-2.344, -0.477, 17.029], [-3.206, -2.768, 17.031], [-2.376, 5.909, 17.023], [-3.19, 3.638, 17.009], [-3.93, 1.397, 17.024], [-4.759, -0.877, 17.03], [-5.591, -3.186, 17.025], [-5.584, 3.21, 17.009], [-6.324, 0.942, 17.009], [-6.609, 2.289, 15.009], [-5.816, -1.832, 15.009], [-0.264, 1.374, 15.009], [-1.057, -0.916, 15.009], [-3.437, 5.037, 15.009], [-1.057, 5.495, 15.009], [-1.85, 3.205, 15.009], [-2.644, 0.916, 15.009], [-3.437, -1.374, 15.009], [-4.23, -3.663, 15.009], [-4.23, 2.747, 15.009], [-5.023, 0.458, 15.009], [-5.287, 1.832, 12.999], [-4.494, -2.289, 12.999], [-6.873, 3.663, 12.999], [-1.322, 6.868, 12.999], [-2.115, 4.579, 12.999], [-6.08, -0.458, 12.999], [-0.529, 2.747, 12.999], [-1.322, 0.458, 12.999], [-2.115, -1.832, 12.999], [-4.494, 4.121, 12.999], [-2.908, 2.289, 12.999], [-3.701, 0.0, 12.999], [-3.965, 1.374, 10.988], [-4.758, 5.495, 10.988], [-5.552, 3.205, 10.988], [-6.345, 0.916, 10.988], [-0.793, 4.121, 10.988], [-4.758, -0.916, 10.988], [-5.552, -3.205, 10.988], [0.0, 0.0, 10.988], [-2.379, 5.952, 10.988], [-3.172, 3.663, 10.988], [-1.586, 1.832, 10.988], [-2.379, -0.458, 10.988], [-2.644, 0.916, 8.988], [-3.437, 5.037, 8.988], [-4.23, 2.747, 8.988], [-5.023, 0.458, 8.988], [-5.816, -1.832, 8.988], [-3.437, -1.374, 8.988], [-4.23, -3.663, 8.988], [-6.609, 2.289, 8.988], [-1.057, 5.495, 8.988], [-1.85, 3.205, 8.988], [-0.264, 1.374, 8.988], [-1.057, -0.916, 8.988], [-1.322, 0.458, 7.0], [-2.115, 4.579, 7.0], [-2.908, 2.289, 7.0], [-3.701, 0.0, 7.0], [-4.494, -2.289, 7.0], [-2.115, -1.832, 7.0], [-4.494, 4.121, 7.0], [-5.287, 1.832, 7.0], [-6.08, -0.458, 7.0], [-0.529, 2.747, 7.0], [-5.287, -4.579, 7.0], [-1.322, 6.868, 7.0]]}, "structure_after_dft": {"cell_A": [[-1.586, 8.242, 0.0], [-6.345, -5.495, 0.0], [0.0, 0.0, 29.218]], "symbols": ["Mo", "S", "S", "Mo", "S", "S", "Mo", "S", "S", "Mo", "S", "S", "Mo", "S", "S", "Mo", "S", "S", "Mo", "S", "S", "Ni", "Ni", "Ni", "Ni", "Ni", "Ni", "Ni", "Ni", "Ni", "Ni", "Ni", "Ni", "Ni", "Ni", "Ni", "Ni", "Ni", "Ni", "Ni", "Ni", "Ni", "Ni", "Ni", "Ni", "Ni", "Ni", "Ni", "Ni", "Ni", "Ni", "Ni", "Ni", "Ni", "Ni", "Ni", "Ni", "Ni", "Ni", "Ni", "Ni", "Ni", "Ni", "Ni", "Ni", "Ni", "Ni", "Ni", "Ni", "Ni", "Ni", "Ni", "Ni", "Ni", "Ni", "Ni", "Ni", "Ni", "Ni", "Ni", "Ni", "Ni", "Ni", "Ni", "Ni", "Ni", "Ni", "Ni", "Ni", "Ni", "Ni", "Ni", "Ni"], "positions_A": [[-8.196, -2.29, 20.652], [-8.17, -0.476, 22.227], [-8.192, -0.438, 19.046], [-9.77, 0.46, 20.724], [-9.77, 2.302, 22.262], [-9.831, 2.288, 19.159], [-6.61, 0.454, 20.665], [-6.61, 2.289, 22.202], [-6.61, 2.289, 19.008], [-8.199, 3.207, 20.665], [-8.224, 5.023, 22.227], [-8.18, 5.023, 19.046], [-3.445, 0.466, 20.724], [-3.435, 2.32, 22.227], [-3.456, 2.282, 19.046], [-5.02, 3.207, 20.665], [-5.018, 5.019, 22.261], [-5.0, 5.08, 19.159], [-6.613, 5.941, 20.724], [-6.627, 7.788, 22.261], [-6.584, 7.742, 19.159], [0.015, -0.032, 17.005], [-0.805, 4.144, 17.006], [-1.56, 1.831, 17.006], [-2.343, -0.48, 17.049], [-3.209, -2.768, 17.049], [-2.37, 5.909, 17.024], [-3.186, 3.641, 17.006], [-3.932, 1.403, 17.024], [-4.758, -0.873, 17.049], [-5.593, -3.191, 17.024], [-5.586, 3.208, 17.005], [-6.325, 0.944, 17.005], [-6.609, 2.289, 15.007], [-5.816, -1.832, 15.007], [-0.264, 1.374, 15.007], [-1.057, -0.916, 15.007], [-3.437, 5.037, 15.007], [-1.057, 5.495, 15.007], [-1.85, 3.205, 15.007], [-2.644, 0.916, 15.007], [-3.437, -1.374, 15.007], [-4.23, -3.663, 15.007], [-4.23, 2.747, 15.007], [-5.023, 0.458, 15.007], [-5.287, 1.832, 12.995], [-4.494, -2.289, 12.995], [-6.873, 3.663, 12.995], [-1.322, 6.868, 12.995], [-2.115, 4.579, 12.995], [-6.08, -0.458, 12.995], [-0.529, 2.747, 12.995], [-1.322, 0.458, 12.995], [-2.115, -1.832, 12.995], [-4.494, 4.121, 12.995], [-2.908, 2.289, 12.995], [-3.701, 0.0, 12.995], [-3.965, 1.374, 10.98], [-4.758, 5.495, 10.98], [-5.552, 3.205, 10.98], [-6.345, 0.916, 10.98], [-0.793, 4.121, 10.98], [-4.758, -0.916, 10.98], [-5.552, -3.205, 10.98], [0.0, 0.0, 10.98], [-2.379, 5.952, 10.98], [-3.172, 3.663, 10.98], [-1.586, 1.832, 10.98], [-2.379, -0.458, 10.98], [-2.644, 0.916, 8.969], [-3.437, 5.037, 8.969], [-4.23, 2.747, 8.969], [-5.023, 0.458, 8.969], [-5.816, -1.832, 8.969], [-3.437, -1.374, 8.969], [-4.23, -3.663, 8.969], [-6.609, 2.289, 8.969], [-1.057, 5.495, 8.969], [-1.85, 3.205, 8.969], [-0.264, 1.374, 8.969], [-1.057, -0.916, 8.969], [-1.322, 0.458, 6.974], [-2.115, 4.579, 6.974], [-2.908, 2.289, 6.974], [-3.701, 0.0, 6.974], [-4.494, -2.289, 6.974], [-2.115, -1.832, 6.974], [-4.494, 4.121, 6.974], [-5.287, 1.832, 6.974], [-6.08, -0.458, 6.974], [-0.529, 2.747, 6.974], [-5.287, -4.579, 6.974], [-1.322, 6.868, 6.974]]}}], "notes_on_the_results": {"notes": ["the sheet is chemically bound, by over 1 J/m², so mixed states may lie in its gap, and the barriers only say where the free sheet's edges would lie"]}, "run_times": ["starting structure from the learned potential PET-MAD, 2 runs (81 to 93 atoms): 47 to 58 s each on 16 vCPUs (AMD EPYC).", "r²SCAN+rVV10 relaxation in our DFT code, 2 runs (81 to 93 atoms): 1,678 to 1,697 s each on 60 vCPUs (AMD EPYC).", "r²SCAN+rVV10 single point in our DFT code, 2 runs (81 to 93 atoms): 3,177 to 4,632 s each on 60 vCPUs (AMD EPYC).", "r²SCAN+rVV10 single points on the whole and its two parts in our DFT code, 2 runs (81 to 93 atoms): 1,417 to 2,055 s each on 60 vCPUs (AMD EPYC)."]}